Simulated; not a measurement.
{"formula": "NaCr5S8", "space_group": "Cm", "property": "band gap", "method": {"name": "HSE06, without phonons or spin–orbit coupling", "program": "dft", "known_error": "In our tests on 44 magnetic insulators of 3d metals, HSE06 missed the measured gap, mostly an edge of absorption, by 0.7 eV on average, and was usually too wide."}, "notes": ["The least direct gap is taken within one spin.", "HSE06's band edges were sought on its k-mesh, at points where the ground state's bands lie at or near their edges, and where its own levels pointed to a narrower gap. So a place that symmetry doesn't fix is usually taken from those bands, and is only rough.", "HSE06 can open a false gap in a magnetic chalcogenide, pnictide or intermetallic compound of V, Cr, Fe, Co or Ni that is really a metal, or make a real gap far too wide: in one of our tests three times the measured one.", "Coordinates of k are in the reciprocal axes of the conventional cell.", "The remaining notes are on the crystal's structure and ground state.", "r²SCAN can choose the wrong magnetic order, or give one to a crystal that really has none."], "caution": "The crystal's structure or ground state is in some doubt; see the notes after the results.", "structure": {"cell": {"a": 17.991, "b": 3.474, "c": 8.497, "beta": 106.5}, "sites": [["Na", "2a", 0, 0, 0], ["Cr", "2a", 0.1275, 0, 0.4821], ["Cr", "2a", 0.1778, 0, 0.8485], ["Cr", "2a", 0.4733, 0, 0.5087], ["Cr", "2a", 0.766, 0, 0.1748], ["Cr", "2a", 0.815, 0, 0.5418], ["S", "2a", 0.0485, 0, 0.6628], ["S", "2a", 0.2334, 0, 0.357], ["S", "2a", 0.3034, 0, 0.0262], ["S", "2a", 0.3922, 0, 0.6946], ["S", "2a", 0.5531, 0, 0.3221], ["S", "2a", 0.6394, 0, 0.9976], ["S", "2a", 0.7094, 0, 0.6683], ["S", "2a", 0.8943, 0, 0.3628]], "relaxed_in": "r²SCAN", "starting_structure": "a calculated one, made by putting other elements into a structure from the Materials Project or the Crystallography Open Database and relaxing it with the learned potential PET-OMat"}, "values": {"band_gap_eV": 1.93, "gap_type": "indirect", "valence_top_at": "Γ", "conduction_bottom_at": "near k = (0.02, 0.25, 0.49)", "least_direct_gap_eV": 2.28, "least_direct_gap_at": "Γ"}, "ground_state": {"method": "r²SCAN", "program": "dft", "energy_above_hull_meV_per_atom": 13, "band_gap_eV": 1.24, "magnetic_order": "ferrimagnetic", "kind_of_order_is_decided_in_this_method": false}, "notes_on_the_results": {"notes": ["Both edges belong to the majority spin.", "The remaining notes are on the crystal's structure and ground state.", "The crystal's relaxation moved far from the starting structure.", "The crystal's relaxation began in space group C2/m with 14 atoms in the primitive cell, and didn't keep that symmetry.", "The magnetic order is undecided, since the lowest states are too close to rank with confidence.", "Against the structure on which the magnetic orders were first compared, the lowest one's relaxation strains the crystal by up to 1.3% and shifts atoms by up to 0.51 Å."]}, "run_times": {"this_property": ["HSE06 single point with band energies (14 atoms, 36 k-points, bands at 8 k-points, spin-polarised): 84 s on 16 vCPUs (Intel Xeon)."]}}